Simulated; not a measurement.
{"formula": "CaSn5Br12", "space_group": "C2/m", "property": "orbital make-up of the electronic states", "method": {"name": "r²SCAN+rVV10, with Löwdin's projections of the states", "program": "our DFT code", "known_error": "In our tests on 61 crystals, our DFT code and VASP agreed within 0.05 eV on a centre and 1 point on a share nine times in ten, but another choice of orbitals often changes a share by 10 to 60% of itself, and typically moves a centre by 0.1 eV, or by 0.3 for an early metal's d and 0.7 for a metal's p."}, "notes": ["Our DFT code projects the states on free atoms' orbitals, made orthogonal by Löwdin's method, and our own script averages over energy, so counts and shares are approximate.", "A shell's centre is the mean energy of the middle 80% of its filled states, over all its element's atoms, and its marks are the means around their 10% and 90% points. Its count includes its share of the bonds, so a formally empty shell has one too.", "Energies are from the valence-band top, and states are counted down to −17 eV. A shell may have gaps between its marks, so its centre is a mean and needn't be a level. Weight in a distant band can pull a mark far out, and the centre too.", "The shares of the highest filled and the lowest empty state are means over any states that are degenerate with them. Those within 0.3 eV can differ, since a flatter band nearby can outweigh that state.", "The rest of the states lies in shells that aren't named, such as most elements' outer s, or in no orbital, as between the atoms. Most metals' empty p shells aren't projected on, so their neighbours' counts and shares take in part of that weight.", "The empty d shell of Ca is projected on for the shares, and not for the counts.", "The d shell of Ca is wide enough to take in part of the neighbours' states, so its weight in the filled states can be too high.", "These states are calculated without spin–orbit coupling, which would split Br 4p and Sn 5p.", "The remaining notes are on the crystal's structure and ground state.", "The gap of a halide in r²SCAN+rVV10 is typically 25 to 35% too narrow, by our tests."], "values": {"filled_shells": {"Sn 5s": {"electrons_per_atom": 2.0, "centre_eV": -4.92, "lower_mark_eV": -6.9, "upper_mark_eV": -0.2}, "Sn 5p": {"electrons_per_atom": 1.4, "centre_eV": null, "lower_mark_eV": null, "upper_mark_eV": -2.4}, "Br 4p": {"electrons_per_atom": 5.4, "centre_eV": -2.35, "lower_mark_eV": -4.0, "upper_mark_eV": -0.9}}, "shares_within_0.3_eV_of_the_valence_band_top_percent": {"Br 4p": 70, "Sn 5s": 28, "Ca 3d": 1, "Sn 5p": 1, "the rest": 1}, "shares_within_0.3_eV_of_the_conduction_band_bottom_percent": {"Sn 5p": 82, "Br 4p": 5, "the rest": 13}, "shares_of_the_highest_filled_state_percent": {"Br 4p": 71, "Sn 5s": 28, "the rest": 1}, "shares_of_the_lowest_empty_state_percent": {"Sn 5p": 83, "Br 4p": 3, "the rest": 13}}, "structure": {"cell": {"a": 7.455, "b": 12.914, "c": 12.784, "beta": 101.21}, "sites": [["Ca", "2a", 0, 0, 0], ["Sn", "2d", 0, 0.5, 0.5], ["Sn", "4g", 0, 0.3333, 0], ["Sn", "4h", 0, 0.1671, 0.5], ["Br", "4i", 0.122, 0, 0.3678], ["Br", "4i", 0.281, 0, 0.8721], ["Br", "8j", 0.2044, 0.1617, 0.128], ["Br", "8j", 0.1224, 0.3336, 0.3664]], "relaxed_in": "r²SCAN+rVV10", "starting_structure": "a calculated one from the Alexandria database"}, "ground_state": {"method": "r²SCAN+rVV10", "program": "our DFT code", "energy_above_hull_meV_per_atom": 42, "magnetic_order": "none"}, "notes_on_the_results": {"notes": ["Part of Sn 5p lies far down, among the s bands, which pull its lower mark down to −14.1 eV, and can pull its centre too, which comes out at −4.21 eV, so neither is given as a value."]}, "run_times": {"this_property": ["Our DFT code, r²SCAN+rVV10 single point with density of states, 2 runs (18 atoms, 48 k-points, 405-point k-mesh for the density of states): 33 s to 2.0 min each on 16 vCPUs.", "Of these, the runs added for the analysis of the shells (methods run: r²SCAN+rVV10) used 31 vCPU-minutes.", "Of these, the runs added for the analysis of the band edges (methods run: r²SCAN+rVV10) used 8.8 vCPU-minutes.", "A calculation may also rest on runs that weren't added for it."]}}